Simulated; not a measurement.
{"formula": "Li2GeMo3O8", "space_group": "P6_3mc", "property": "surface energy and band edges", "of": {"face": "(2 1 -3 0)", "termination": "half a plane of Li2O2, with MoO at 0.12 Å beneath it as cut"}, "method": {"name": "r²SCAN+U (U = 2.7 eV on Mo) on a slab", "program": "our DFT code"}, "notes": ["The cut leaves half of one plane on each side, and a face that ends in a whole plane can have very different values.", "The cut breaks 11.9 Mo–O (2.00 to 2.15 Å), 6.6 Li–O (1.83 to 2.01 Å), 5.3 Mo–Mo (2.45 Å) and 4.0 Ge–O (1.89 to 2.03 Å) bonds per nm², for the two new faces together.", "With a U, the d or f electrons at a face may have several states, and no other was sought.", "The slab is bare and stoichiometric. A learned potential (PET-OMat) chose its cut and starting positions, from which r²SCAN+U relaxed it.", "The remaining notes are on the crystal's structure and ground state.", "In r²SCAN+U, our DFT code puts Mo₂O₃, of which our lists have no measured sample, 0.2 eV per Mo below a mixture of Mo and MoO₂, with the metal at its fitted energy. VASP, whose U acts on other orbitals, puts it 0.1 eV above. So the energy of a reaction in which trivalent Mo changes its valence is unsure by a few tenths of an eV per Mo, which can bear on the energy above the hull.", "A U works against bonds between atoms of Mo or W, and favours moments in their place. There are such bonds in this crystal, whose energy above the hull may therefore be much too high, unless the competing phases have them too.", "In our tests on oxides, the gap in r²SCAN with a U missed measured ones by 0.5 eV on average, and was about as often too wide as too narrow."], "caution": "Some of these results are doubtful; see the notes after them.", "values": {"surface_energy_J_per_m2": null, "ionisation_energy_eV": null, "electron_affinity_eV": null}, "structure": {"cell": {"a": 5.721, "c": 10.029}, "sites": [["Li", "2a", 0, 0, 0], ["Li", "2b", "1/3", "2/3", 0.0947], ["Ge", "2b", "1/3", "2/3", 0.4869], ["Mo", "6c", 0.1906, 0.8094, 0.772], ["O", "2a", 0, 0, 0.183], ["O", "2b", "1/3", "2/3", 0.9136], ["O", "6c", 0.1696, 0.8304, 0.3904], ["O", "6c", 0.4797, 0.5203, 0.6279]], "relaxed_in": "r²SCAN+U (U = 2.7 eV on Mo)", "starting_structure": "a measured one from the Crystallography Open Database", "slab": {"atoms": 168, "thickness_A": 11.2, "surface_cell": {"a": 10.03, "b": 15.14, "gamma": 90.0}}}, "ground_state": {"method": "r²SCAN+U", "program": "our DFT code", "energy_above_hull_meV_per_atom": 119, "magnetic_order": "none"}, "notes_on_the_results": {"notes": ["More than 3.5 Å below the face, neighbouring atoms move 1.3 Å against each other as the slab relaxes, so it may no longer be a piece of this crystal. So its figures are unreliable, and none is given as a value."], "on_the_method": {"known_error": "None applies, since it gives no value."}}, "run_times": {"this_property": ["The learned potential PET-OMat, first guess at the structure, which DFT may not use (28 atoms): 12 s on 4 vCPUs (AMD EPYC).", "The learned potential PET-OMat, screening and relaxations of candidate slabs, 5 runs: from 9 s (at most 128 atoms) to 16 min (at most 200 atoms, 6 faces) on 16 vCPUs (AMD EPYC), summing to 34 min.", "Our DFT code, r²SCAN+U single point, 12 runs: from 16 s (28 atoms, 52 k-points) to 5.3 min (252 atoms, 4 k-points, cell with vacuum) on 16 vCPUs (Intel Xeon), summing to 22 min.", "Our DFT code, r²SCAN+U single point, 2 runs (28 atoms): 24 s (48 k-points) and 76 s (105 k-points) on 4 vCPUs (Intel Xeon).", "Our DFT code, r²SCAN+U relaxation in a fixed cell, 5 runs (cell with vacuum): from 3.0 min (84 atoms, 6 k-points, 12 steps) to 17 min (140 atoms, 12 k-points, 19 steps) on 16 vCPUs (Intel Xeon), summing to 50 min.", "Our DFT code, r²SCAN+U single point with band energies, 2 runs (cell with vacuum): 10 min (140 atoms, 15 k-points, bands at 22 k-points) and 13 min (252 atoms, 4 k-points, bands at 12 k-points) on 16 vCPUs (Intel Xeon).", "Our DFT code, r²SCAN+U single point with band energies, 2 runs (28 atoms, bands at 1 k-point): 16 s (32 k-points) and 29 s (75 k-points) on 4 vCPUs (Intel Xeon).", "Our DFT code, HSE06 single point with band energies (28 atoms, 75 k-points, bands at 1 k-point): 19 s on 16 vCPUs (AMD EPYC).", "Our DFT code, HSE06 single point, 2 runs (cell with vacuum): 5.5 min (84 atoms, 6 k-points) and 5.5 min (168 atoms, 2 k-points) on 16 vCPUs (Intel Xeon).", "Together these used 38 vCPU-hours.", "These runs were for 4 cuts of its faces together."]}}